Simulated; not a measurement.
{"formula": "Sr3Ir2O7", "space_group": "I4/mmm", "property": "magnetic ground state among collinear orders", "method": {"name": "r²SCAN", "program": "The DFT code, and the DFT code for spin–orbit coupling, in r²SCAN's locally collinear form", "known_error": "On oxides and halides that come out as metals without a U in our tests, it told rightly whether a magnet has a net moment or is an antiferromagnet in 25 of 44, and gave moments to 32 of 38 that have no magnetic order. Its competing phases and elements may have used any of our builds. Put on one zero, their energies agreed within 0.13 meV per atom in nine of ten, but about one magnetic run in fifty ended in another state."}, "notes": ["The moments are spins alone, and a site's is that within a sphere whose radius is about 0.4 of its atom's shortest bond. That holds only a third to three quarters of a 4d or 5d ion's spin.", "A label such as O3 counts that element's sites, in the structure's order.", "The values with spin–orbit coupling rest on a further run, with no atom moved and the spins started along c. All the others leave it out.", "Without a U, r²SCAN can turn an insulating oxide or halide with moments into a metal.", "The magnetic orders were compared without spin–orbit coupling, which is strong on Ir, and can change which is lowest.", "r²SCAN can give a metal moments that are too large, or that the real one lacks, and can choose the wrong order."], "caution": "Some of these results are doubtful; see the notes after them.", "values": {"magnetic_order": "antiferromagnetic", "kind_of_order_is_decided_in_this_method": false, "net_moment_μB_per_formula_unit": 0.0, "site_moments_μB": {"Ir": [0.43, -0.43], "O3": [0.13, -0.13]}, "with_spin_orbit": {"sizes_of_spin_moments_μB": {"Ir": 0.24}}, "without_it_on_the_same_k_points": {"sizes_of_spin_moments_μB": {"Ir": 0.43}}, "list_of_orders": [{"order": "the ground state's order (spins opposed in none of the Ir–Ir pairs at 3.93 Å, all at 4.11 Å and all at 6.79 Å)", "energy_meV_per_magnetic_atom": -6.0}, {"order": "spins opposed in none of the Ir–Ir pairs at 3.93 Å, all at 4.11 Å and none at 6.79 Å", "energy_meV_per_magnetic_atom": -4.8}, {"order": "parallel spins", "energy_meV_per_magnetic_atom": 0}, {"order": "spins opposed in none of the Ir–Ir pairs at 3.93 Å, none at 4.11 Å and all at 6.79 Å", "energy_meV_per_magnetic_atom": 0.2}]}, "structure": {"cell": {"a": 3.925, "c": 20.625}, "sites": [["Sr", "2a", 0, 0, 0], ["Sr", "4e", 0, 0, 0.1849], ["Ir", "4e", 0, 0, 0.4005], ["O", "2b", 0, 0, 0.5], ["O", "4e", 0, 0, 0.3026], ["O", "8g", 0, 0.5, 0.0967]], "relaxed_in": "r²SCAN", "starting_structure": "a calculated one from the Materials Project"}, "ground_state": {"method": "r²SCAN", "program": "The DFT code, and the DFT code for spin–orbit coupling, in r²SCAN's locally collinear form", "energy_above_hull_meV_per_atom": 66}, "notes_on_the_results": {"notes": ["By their coarse meshes of k-points, the list's energies can be several meV off.", "The crystal's relaxation began in space group C2/m with 12 atoms in the primitive cell, and ended within 0.03 Å of the higher symmetry of space group I4/mmm.", "Another structure of this formula, one from the Materials Project in space group Ccce, lies 36 meV per atom below the crystal.", "The magnetic order is undecided, since the lowest states are too close to rank with confidence. One of them has a net moment of 1.9 μB per formula unit, and the values are for another. Spins are parallel out to 3.92 Å, and opposed in all of the Ir–Ir pairs at 4.11 Å and in none at 5.55 Å. The spins form alternating (001) layers, 4.1 to 6.2 Å apart. The pairs that O bridges at over 140° are Ir–O–Ir at 3.92 Å (177°), all parallel; and Ir–O–Ir at 4.11 Å (180°), all opposed.", "This is the lowest state found from ten collinear starts. The list's distances and energies, per Ir, are from rougher runs with fewer k-points, on the structure relaxed from parallel spins. With the two compared states relaxed and with the full k-points, this state lies 3.4 meV per Ir below parallel spins. The list leaves out further states, from +12.9 up.", "The run with the coupling was started afresh, and also from larger moments. The starts ended within 0.1 meV per atom of each other, and the first is given.", "With spin–orbit coupling, Ir's spin density can point many ways within each atom, and r²SCAN has no unique form for that. The run with it takes the locally collinear form, which follows the spin's direction at each point. The gap and Ir's spin can depend strongly on that choice, and on the code. The projected form, which is the DFT code's default and takes only the spin along one axis, tends to give narrower gaps, and the multicollinear form wider ones. None is known to be the most accurate.", "The integral of the spin density's size, whatever its direction, is 1.06 μB per formula unit with the coupling and 1.90 without it."]}}